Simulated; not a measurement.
{"property": "adsorption energy", "adsorbate": "Hf(OiPr)4", "adsorbate_name": "tetraisopropoxohafnium", "adsorbate_formula": "C12H28HfO4", "surface": "TiN(111), with a full layer of O in the places of the next N", "series": ["Adsorption of compounds of Hf on TiN(111), with a full layer of O in the places of the next N, changing the ligands", "Adsorption of Hf(OiPr)4 on TiN(111), changing how the surface is ended"], "definition": "The energy of the slab with one adsorbate, less those of the relaxed clean slab and the free adsorbate, so that a negative one means binding. It has no zero-point, thermal or spin–orbit term.", "method": "Plane-wave PAW DFT, with a dipole correction and Gaussian smearing of 0.2 eV, extrapolated to none. r²SCAN+rVV10 relaxed the slabs at a cutoff of 570 eV with a shifted 2×2 mesh, and their energies are single points with a shifted 3×3 mesh. rev-vdW-DF2 and vdW-DF2 each relaxed the lowest structure and its references again, with no search of its own (so a looser form may be lower in it) and with the slab scaled to its own lattice, at 510 eV (570 for vdW-DF2). The free adsorbate is in a box, at Γ with 0.01 eV of smearing, relaxed from a conformer that the learned potential OrbMol chose. The DFT code's cutoffs are the middle of a smooth edge, and its single points have its search for lower electronic states. The slab's runs have no spin.", "slab": "The slab was cut from the bulk crystal, with 7 atomic layers, of which 4 are Ti. The lowest 3 are held at the bulk's places. A held layer of O covers its back. Its pattern was then repeated in a wider cell. Its cell has 76 Ti, 57 N and 38 O, and one adsorbate on one side, which is 0.68 per nm².", "search": "The learned potential PET-MAD with D3 and another learned potential proposed poses from 240 starts and 48 further moves. DFT took a few steps in 11 trials, and went on to relax 6. The search was for the whole molecule, and didn't look for its reactions, whose products may lie much lower. Starts were put in contact, so a barrier may lie between the gas and a structure here.", "known_errors": "This sort of face wasn't checked against measurements. On others r²SCAN+rVV10 mostly bound small adsorbates too strongly, with mean errors of 23% for atoms, radicals and CO on bare metals, 31% for other molecules there and 41% on bare conducting compounds. Against the RPA on its own structures, on Cu, Ru, Mo and TiN, r²SCAN+rVV10 bound molecules more strongly by 0.42 eV on average (44%, in 38 cases), and atoms and radicals by 0.45 eV (12%, in 17). rev-vdW-DF2 did so by 21% and 13%. In 70 random cases, two searches that were at least as thorough as this one differed by over 0.05 eV in five (by up to 1.2 eV, or about 50%), and in a sixth only one of them found a minimum with the molecule whole. So a lower structure is missed in a few per cent or more. In 25 cases, 1.3 to 2 times the area moved the energy by 0.02 eV on average (1%), and 0.19 at most. On ten metallic faces two more held layers moved CO's and O's energies by 0.06 eV on average (2%), and by 0.13 at most.", "notes": ["The full, ordered layer is an idealised ending.", "The energies count from a single molecule, but its vapour can be largely dimers or larger clusters, from which it would bind less strongly."], "adsorption_energy_eV": {"r²SCAN+rVV10": -2.08, "rev-vdW-DF2": -1.79, "vdW-DF2": -2.39}, "agreement": "The 3 functionals agree on the sign. They span 0.60 eV, or 29% of r²SCAN+rVV10's value.", "lower_product_from_another_start": {"about": "So in r²SCAN+rVV10 the whole adsorbate is at best metastable. The barrier to this wasn't calculated and may be high, and other products may lie lower.", "binding": "It is split into C9H21HfO3 (bonded to the surface's O) and C3H7O (bonded to the surface's Ti). Within the adsorbate 1 Hf–O bond opened. Within the slab 3 Ti–N bonds opened.", "energy_from_the_same_zero_eV": {"r²SCAN+rVV10": -2.95, "rev-vdW-DF2": -2.56, "vdW-DF2": -3.08}}, "in_r²SCAN+rVV10": {"geometry": {"about": "A bond here is a distance within 0.4 Å of the sum of two covalent radii, or 0.3 Å with H.", "binding": "1 of its O is bonded to 1 Ti of the surface; its Hf is bonded to 1 O of the surface. Within the slab 3 Ti–N bonds opened.", "bonds_to_the_surface": {"adsorbate O (which had bonds to 1 C and 1 Hf) to surface Ti (which had 3 N and 3 O among its neighbours)": {"ang": [1.89], "bond_index_ICOBI": [0.71]}, "adsorbate Hf (which had bonds to 4 O) to surface O (which had bonds to 3 Ti)": {"ang": [2.6], "bond_index_ICOBI": [0.18]}}, "height_of_its_lowest_O_over_the_outermost_O_ang": 2.28, "its_most_changed_bonds_free_and_adsorbed_ang": {"Hf–O": [[1.919, 2.144], [1.922, 1.886], [1.92, 1.886], [1.92, 1.918]], "C–O": [[1.404, 1.475], [1.404, 1.415], [1.405, 1.414], [1.404, 1.412]], "C–C": [[1.52, 1.51], [1.52, 1.51], [1.52, 1.517], [1.52, 1.517]]}, "angles_free_and_adsorbed_deg": {"at its bonded O": [[166.9], [136.6]]}, "largest_move_in_the_slab_but_for_H_ang": {"Ti": 1.35}, "shortest_distance_to_its_periodic_images_ang": 4.61}, "parts_of_the_energy_eV": {"straining_the_slab": 1.47, "straining_the_adsorbate": 0.81, "between_its_periodic_images_without_the_slab": -0.03, "joining_the_two_in_those_shapes": -4.33}, "rVV10's_term_within_the_whole_eV": -0.91, "bader_charges_e": {"net_on_the_adsorbate's_atoms": 0.25, "at_its_closest_bonds_before_and_after": {"adsorbate O (which had bonds to 1 C and 1 Hf)": [-1.27, -1.19], "surface Ti (which had 3 N and 3 O among its neighbours)": [2.09, 2.21], "adsorbate Hf (which had bonds to 4 O)": [2.64, 2.63], "surface O (which had bonds to 3 Ti)": [-1.19, -1.3]}}, "dipole_of_the_free_adsorbate_debye": 0.11, "work_function_clean_and_covered_eV": [5.63, 4.08], "d_band_centre_of_the_clean_site_from_the_fermi_level_eV": {"Ti": 0.69}, "other_relaxed_structures": [{"binding": "1 of its O is bonded to 1 Ti of the surface. Within the slab 3 Ti–N bonds opened.", "closest_bonds": ["adsorbate O (which had bonds to 1 C and 1 Hf) to surface Ti (which had 3 N and 3 O among its neighbours), 1.94 Å"], "energy_from_the_same_zero_eV": -1.95}], "structure": {"about": "In Å, from the slab's nearest atom, with z along the outward normal.", "cell_ang": [[13.02, 0.0, 0.0], [-6.51, 11.276, 0.0], [0.0, 0.0, 33.0]], "adsorbate": ["Hf -0.88 -2.04 2.44", "C -4.14 -4.16 2.73", "C -4.09 -2.67 2.45", "C -4.74 -1.84 3.54", "O -2.75 -2.27 2.28", "H -5.17 -4.51 2.79", "H -3.65 -4.38 3.69", "H -3.64 -4.72 1.94", "H -4.60 -2.47 1.50", "H -4.23 -2.00 4.49", "H -5.79 -2.11 3.65", "H -4.68 -0.78 3.29", "C -0.61 -0.92 6.58", "C -0.43 -2.08 5.62", "C -1.35 -3.24 5.95", "O -0.67 -1.65 4.30", "H 0.07 -0.10 6.32", "H -0.41 -1.23 7.60", "H -1.63 -0.55 6.52", "H 0.62 -2.43 5.67", "H -1.22 -4.05 5.23", "H -2.39 -2.91 5.91", "H -1.15 -3.63 6.95", "C -0.59 1.64 3.42", "C 0.51 1.03 2.58", "C 1.73 0.59 3.35", "O -0.05 -0.14 1.88", "H -0.93 0.94 4.18", "H -1.44 1.92 2.78", "H -0.22 2.54 3.90", "H 0.80 1.74 1.80", "H 1.46 -0.14 4.11", "H 2.47 0.15 2.67", "H 2.19 1.45 3.83", "C -0.41 -5.96 2.61", "C 0.69 -4.92 2.44", "C 1.67 -4.91 3.60", "O 0.11 -3.64 2.31", "H -1.12 -5.90 1.78", "H -0.95 -5.79 3.54", "H 0.01 -6.96 2.63", "H 1.24 -5.12 1.51", "H 2.42 -4.13 3.45", "H 2.18 -5.88 3.67", "H 1.15 -4.73 4.54"], "nearest_atoms_of_the_slab": ["Ti 0.00 0.00 0.00", "O -5.83 -2.17 -0.43", "O 2.41 -5.75 -0.43", "O -0.35 -4.58 -0.44", "O -0.73 -1.70 -0.14", "O -3.10 -3.39 -0.44", "O 1.37 3.16 -0.41", "O 1.77 0.21 -0.30", "O -2.74 -6.33 -0.42", "O -1.06 1.44 -0.30", "O 0.00 -7.52 -0.42", "O -5.48 -5.15 -0.42", "O -3.43 -0.40 -0.40", "Ti 0.68 -5.95 -1.38", "Ti -4.79 -3.57 -1.37", "O 2.05 -2.77 -0.40", "Ti -5.11 -0.58 -1.32", "Ti -2.05 -4.73 -1.33", "Ti 3.06 -4.13 -1.32", "Ti 2.37 1.78 -1.44", "Ti -0.32 2.95 -1.44", "Ti -1.71 -7.72 -1.35", "Ti -2.40 -1.77 -1.42", "Ti 0.36 -2.97 -1.42", "Ti -4.47 -6.56 -1.32", "O 4.46 -0.99 -0.43", "N 0.70 1.62 -2.63", "N -1.74 -0.21 -2.60", "N 1.04 -1.42 -2.60"]}}, "as_the_other_functionals_relaxed_it": {"rev-vdW-DF2": {"lattice_longer_by_percent": 0.1, "binding": "1 of its O is bonded to 1 Ti of the surface. Within the slab 3 Ti–N bonds opened.", "bond_from_its_O_to_Ti_ang": 1.94}, "vdW-DF2": {"lattice_longer_by_percent": 2.5, "binding": "1 of its O is bonded to 1 Ti of the surface. Within the slab 3 Ti–N bonds opened.", "bond_from_its_O_to_Ti_ang": 1.98}}, "orbital_levels_from_the_vacuum_eV": {"about": "An empty level within 1.2 eV of the vacuum is left out.", "r²SCAN+rVV10": {"free_adsorbate": {"highest_filled": -6.18}}}, "runs_below": "They are those on the slab with its adsorbate, and any that ran out of memory. The references' had like inputs, and are left out with their warnings. The first steps were stopped after six on purpose, which the DFT code can call a failure.", "run_times": ["relaxations with a learned potential, and not DFT (216 atoms): 84 s on one shared H100.", "search for poses with the learned potential PET-MAD-S 1.6.0 and D3 (216 atoms): 4,538 s on 16 vCPUs (AMD EPYC).", "run in the DFT code that needed more memory, 14 runs: 157 to 668 s each on 8 vCPUs (AMD EPYC, Intel Xeon).", "r²SCAN+rVV10 first steps from several poses in the DFT code, 4 runs (216 atoms): 371 to 3,066 s each on 16 vCPUs (AMD EPYC, Intel Xeon).", "r²SCAN+rVV10 relaxation, 6 runs (216 atoms): 655 to 2,583 s each on 16 vCPUs (AMD EPYC, Intel Xeon).", "r²SCAN+rVV10 single point, 3 runs (216 atoms): 654 to 969 s each on 32 vCPUs (Intel Xeon).", "rev-vdW-DF2 relaxation, 2 runs (216 atoms): 1,132 to 3,750 s each on 16 vCPUs (AMD EPYC, Intel Xeon).", "rev-vdW-DF2 single point, 2 runs (216 atoms): 234 to 238 s each on 32 vCPUs (Intel Xeon).", "vdW-DF2 relaxation, 2 runs (216 atoms): 1,040 to 1,649 s each on 16 vCPUs (Intel Xeon).", "vdW-DF2 single point, 2 runs (216 atoms): 239 to 253 s each on 32 vCPUs (Intel Xeon).", "run in the DFT code that needed more memory: 967 s on 16 vCPUs (AMD EPYC)."]}